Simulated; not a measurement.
{"formula": "SrCuTe2Se4", "space_group": "I-42m", "property": "orbital make-up of the electronic states", "method": {"name": "r²SCAN+rVV10, with Löwdin's projections of the states", "program": "our DFT code", "known_error": "In our tests on 61 crystals, our DFT code and VASP agreed within 0.05 eV on a centre and 1 point on a share nine times in ten, but another choice of orbitals often changes a share by 10 to 60% of itself, and typically moves a centre by 0.1 eV, or by 0.3 for an early metal's d and 0.7 for a metal's p."}, "notes": ["Our DFT code projects the states on free atoms' orbitals, made orthogonal by Löwdin's method, and our own script averages over energy, so counts and shares are approximate.", "A shell's centre is the mean energy of the middle 80% of its filled states, over all its element's atoms, and its marks are the means around their 10% and 90% points. Its count includes its share of the bonds, so a formally empty shell has one too.", "Energies are from the Fermi level, and states are counted down to −12 eV, or −17 for Te 5s, Te 5p and Se 4p. A shell may have gaps between its marks, so its centre is a mean and needn't be a level. Weight in a distant band can pull a mark far out, and the centre too.", "Densities of states are of both spins, and are converged to about 5%, except beside narrow peaks and in dips. Those at the Fermi level are averaged over about 0.1 eV, so beside a steep edge they take in its tail.", "The rest of the states lies in shells that aren't named, such as most elements' outer s, or in no orbital, as between the atoms. Most metals' empty p shells aren't projected on, so their neighbours' counts and shares take in part of that weight.", "The empty d shell of Sr is projected on for the shares, and not for the counts.", "The d shell of Sr is wide enough to take in part of the neighbours' states, so its weight at the Fermi level can be too high.", "These states are calculated without spin–orbit coupling, which would split Se 4p and Te 5p."], "structure": {"cell": {"a": 7.414, "c": 7.58}, "sites": [["Sr", "2a", 0, 0, 0], ["Cu", "2b", 0, 0, 0.5], ["Te", "4d", 0, 0.5, 0.25], ["Se", "8i", 0.1974, 0.1974, 0.3368]], "relaxed_in": "r²SCAN+rVV10", "starting_structure": "a calculated one from the Alexandria database"}, "values": {"filled_shells": {"Cu 3d": {"electrons_per_atom": 9.7, "centre_eV": -2.08, "lower_mark_eV": -3.4, "upper_mark_eV": -0.8}, "Te 5s": {"electrons_per_atom": 1.9, "centre_eV": -11.37, "lower_mark_eV": -14.3, "upper_mark_eV": -5.3}, "Te 5p": {"electrons_per_atom": 3.7, "centre_eV": -3.49, "lower_mark_eV": null, "upper_mark_eV": -0.6}, "Se 4p": {"electrons_per_atom": 4.7, "centre_eV": -3.03, "lower_mark_eV": -5.7, "upper_mark_eV": -0.8}}, "states_at_the_fermi_level_per_eV_per_atom": 0.42, "mean_states_per_eV_per_atom_in_ranges_from_the_fermi_level": {"−1.5 to 0 eV": 0.79, "−0.3 to 0 eV": 0.49, "0 to 0.3 eV": 0.29, "0 to 1.5 eV": 0.23}, "shares_at_the_fermi_level_percent": {"Te 5p": 42, "Se 4p": 40, "Cu 3d": 8, "Te 5s": 3, "Sr 4d": 1, "the rest": 5}, "states_at_the_fermi_level_per_eV_per_atom_of_its_element": {"Sr 4d": 0.05, "Cu 3d": 0.28, "Te 5s": 0.053, "Te 5p": 0.72, "Se 4p": 0.34}}, "ground_state": {"method": "r²SCAN+rVV10", "program": "our DFT code", "energy_above_hull_meV_per_atom": 88, "magnetic_order": "none"}, "notes_on_the_results": {"notes": ["Part of Te 5p lies far down, among the s bands, which pull its lower mark down to −8.2 eV, so that isn't given as a value.", "Within 1.5 eV of the Fermi level the density of states, per eV and atom and averaged over about 0.1 eV, is highest (1.28) at −1.10 eV. It stays above half of that from −1.38 to −0.53 eV. Within 1.5 eV of the Fermi level it is lowest (0.17) at +0.40 eV."]}, "run_times": {"this_property": ["Our DFT code, r²SCAN+rVV10 single point with density of states, 2 runs (8 atoms, 7×7×7 k-mesh, 13×13×13 k-mesh for the density of states): 33 to 42 s each on 16 vCPUs (AMD EPYC).", "Of these, the runs added for the analysis of the shells (methods run: r²SCAN+rVV10) used 11 vCPU-minutes.", "Of these, the runs added for the analysis of the Fermi level (methods run: r²SCAN+rVV10) used 8.8 vCPU-minutes.", "A calculation may also rest on runs that weren't added for it."]}}